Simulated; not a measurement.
{"formula": "LaNi4Sn6", "space_group": "Fmm2", "property": "optical response and colour of a metal", "method": {"name": "r²SCAN", "program": "dft", "known_error": "In our tests on 21 metals, its reflectance near 633 nm missed the measured one by 4 percentage points in the median, but by 19 to 28 in copper, TiN and AuAl₂, and in an earlier test by 38 in VN."}, "notes": ["The spectrum is that of independent particles, without local fields or spin–orbit coupling. The free electrons' damping isn't calculated, but taken as 0.1 eV. The transitions between bands are smeared by 0.1 eV, and their lifetimes, which would smooth peaks and dips, are left out.", "A reflectance is a flat surface's at normal incidence, and the colour is that of its mirror reflection in daylight. They and ε are means over polarisations. The film is free-standing and has that mean ε, and the sunlight is AM1.5G. The sphere is far smaller than the wavelength, and a value for a range is a mean over photon energy. The dip is the lowest clear local minimum from 390 to 750 nm, and its place is only rough.", "r²SCAN misplaces the f levels of La, so the transitions from or to them are unreliable.", "The lowest plasmon is taken as the first energy at which ε₁ rises through zero with an ε₂ under 2, or under 5 if that zero is sharp. The strongest peak of energy loss can lie far higher. Over 8 eV ε₁ often grazes zero, so the plasmon can be many eV wide, and another zero could have counted. Its energy hasn't been tested against measurement."], "structure": {"cell": {"a": 9.402, "b": 9.983, "c": 9.316}, "sites": [["La", "4a", 0, 0, 0], ["Ni", "8c", 0, 0.1685, 0.4249], ["Ni", "8d", 0.1555, 0, 0.5869], ["Sn", "8b", 0.25, 0.25, 0.0053], ["Sn", "8c", 0, 0.1896, 0.7068], ["Sn", "8d", 0.1821, 0, 0.3048]], "relaxed_in": "r²SCAN", "starting_structure": "a calculated one from the Alexandria database"}, "values": {"unscreened_plasma_energy_of_free_electrons_eV": 3.28, "least_unscreened_plasma_energy_over_polarisations_eV": 3.02, "polarisation_of_plasmon_and_onset": "along b", "lowest_plasmon_eV": 14.15, "interband_onset_eV": null, "reflectance_percent": {"450 nm": 53, "550 nm": 53, "633 nm": 56, "650 nm": 56}, "permittivity_at_633_nm": {"ε1": 0.04, "ε2": 22}, "dip_in_reflectance": {"wavelength_nm": 500, "reflectance_percent": 51}, "interband_ε2": {"0.5 eV": 100, "0.75 eV": 62, "1 eV": 35, "1.25 eV": 24, "1.5 eV": 21, "2 eV": 21, "3 eV": 18, "5 eV": 8.2}, "colour_CIELAB": {"L*": 78, "a*": 2, "b*": 1, "C*": 2}, "sunlight_absorbed_by_an_opaque_piece_percent": 41, "daylight_through_a_10_nm_film_percent": 22, "width_of_hyperbolic_range_eV": 0.0, "absorption_of_a_small_sphere_in_water_um2_per_um3": {"400 to 700 nm": 13, "700 to 1350 nm": 5.4}, "mean_interband_ε2_from_800_to_2500_nm": 44}, "ground_state": {"method": "r²SCAN", "program": "dft", "energy_above_hull_meV_per_atom": 104, "magnetic_order": "none"}, "notes_on_the_results": {"notes": ["The free electrons' plasma energy is 3.28 eV (3.2 along a, 3.6 along b and 3.0 along c). The plasmon is given for light polarised along b, where the crystal conducts best. That polarisation's ε₁ first rises through zero at 2.48 eV, but with an ε₂ of 16 that is too damped to count as a plasmon. The lowest zero that is sharp, or has little loss, is the plasmon at 14.15 eV.", "For light polarised along b, the ε₂ of the transitions between bands is already over 1 at 0.3 eV, the lowest energy that is looked at, so no onset is given. A clear window, in which it stays under 1 just above the plasmon, is looked for only where the plasmon lies under 5 eV.", "At 633 nm, by axis, ε is −0.42 + 22i along a, −5.5 + 20i along b and 6.0 + 23i along c. Depending on the polarisation, it reflects 56% along a, 60% along b and 53% along c, a contrast of 7 points.", "The absorption of a small sphere of it in water has no strong, clear peak between 0.5 and 5 eV, but rises to 64 μm² per μm³ by 5 eV. The sphere's plasmon needs ε₁ near −3.5 and a small ε₂.", "From 1.32 eV to 2.47 eV, ε₁ is negative for one polarisation and positive for another, and that is the widest of several such stretches. But to count as hyperbolic it has to be larger in size than ε₂ in both, and no such range is 0.05 eV wide. Within that stretch it comes nearest at 1.51 eV, where ε is 5.6 + 23i along a, −7.0 + 22i along b and 5.8 + 18i along c."]}, "run_times": {"this_property": ["r²SCAN single point with independent-particle optics (11 atoms, 7×7×7 k-mesh, 180 bands, k·p interpolation between the k-points): 6.5 min on 4 vCPUs (Intel Xeon)."]}}